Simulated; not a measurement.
{"formula": "HfMn2Pd9", "space_group": "P4/mmm", "property": "magnetic moments under pressure", "method": {"name": "r²SCAN, from cells of slightly less and more volume with the shape and atoms relaxed, at 0 K", "program": "dft", "known_error": "In our tests of r²SCAN on three strongly magnetic metals, the net moment's fall with pressure was within 12% of the measured one in two of them, but three times too small in YFe₂, and in 29 crystals whose d ln m/d ln V was 1 or more, another meta-GGA found no magnetic order in half, and typically differed by a factor of two in the rest."}, "notes": ["The values leave out spin–orbit coupling.", "The remaining notes are on the crystal's structure and ground state.", "r²SCAN can give a metal moments that are too large, or that the real one lacks, and can choose the wrong order."], "values": {"log_moment_slope_with_log_volume": 0.13, "hydrostatic_bulk_modulus_GPa": 168}, "structure": {"cell": {"a": 3.944, "c": 11.717}, "sites": [["Hf", "1a", 0, 0, 0], ["Mn", "2g", 0, 0, 0.3381], ["Pd", "1c", 0.5, 0.5, 0], ["Pd", "2e", 0, 0.5, 0.5], ["Pd", "2h", 0.5, 0.5, 0.334], ["Pd", "4i", 0, 0.5, 0.1687]], "relaxed_in": "r²SCAN", "starting_structure": "a calculated one from the Alexandria database"}, "ground_state": {"method": "r²SCAN", "program": "dft", "energy_above_hull_meV_per_atom": 7, "magnetic_order": "antiferromagnetic"}, "notes_on_the_results": {"notes": ["With 2% less and more volume (steps of 0.02 in ln V), and the shape and atoms relaxed, in the same magnetic order, the pressure changes by +3.55 and −3.19 GPa, which is a bulk modulus of 168 GPa. Each 1% of volume changes a by 0.32% and c by 0.35%.", "The integral of the spin density's size, which is 0.84 μB per atom, changes by −0.27% when squeezed and by +0.24% when stretched, so d ln m/d ln V is 0.13."]}, "run_times": {"this_property": ["r²SCAN relaxation in a fixed cell, 5 runs (24 atoms, 324 k-points, spin-polarised): from 33 s (1 step) to 3.3 min (3 steps) on 16 vCPUs, summing to 8.7 min."]}}